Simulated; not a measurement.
{"formula": "CuAsSe2", "space_group": "Pnma", "property": "orbital make-up of the electronic states", "method": {"name": "r²SCAN+rVV10, with Löwdin's projections of the states", "program": "our DFT code", "known_error": "In our tests on 61 crystals, our DFT code and VASP agreed within 0.05 eV on a centre and 1 point on a share nine times in ten, but another choice of orbitals often changes a share by 10 to 60% of itself, and typically moves a centre by 0.1 eV, or by 0.3 for an early metal's d and 0.7 for a metal's p."}, "notes": ["Our DFT code projects the states on free atoms' orbitals, made orthogonal by Löwdin's method, and our own script averages over energy, so counts and shares are approximate.", "A shell's centre is the mean energy of the middle 80% of its filled states, over all its element's atoms, and its marks are the means around their 10% and 90% points. Its count includes its share of the bonds, so a formally empty shell has one too.", "Energies are from the valence-band top, and states are counted down to −12 eV, or −17 for As 4s, As 4p and Se 4p. A shell may have gaps between its marks, so its centre is a mean and needn't be a level. Weight in a distant band can pull a mark far out, and the centre too.", "The shares of the highest filled and the lowest empty state are means over any states that are degenerate with them. Those within 0.3 eV can differ, since a flatter band nearby can outweigh that state.", "The rest of the states lies in shells that aren't named, such as most elements' outer s, or in no orbital, as between the atoms. Most metals' empty p shells aren't projected on, so their neighbours' counts and shares take in part of that weight.", "These states are calculated without spin–orbit coupling, which would split Se 4p.", "The remaining notes are on the crystal's structure and ground state.", "r²SCAN+rVV10 puts Cu's and Ag's filled d levels too high, so such a compound's gap is typically 0.6 to 1.1 eV too narrow, and can close."], "structure": {"cell": {"a": 6.182, "b": 3.814, "c": 14.755}, "sites": [["Cu", "4c", 0.2391, 0.25, 0.173], ["As", "4c", 0.2504, 0.25, 0.9332], ["Se", "4c", 0.1338, 0.25, 0.5927], ["Se", "4c", 0.3565, 0.25, 0.3269]], "relaxed_in": "r²SCAN+rVV10", "starting_structure": "a calculated one from the Open Quantum Materials Database"}, "values": {"filled_shells": {"Cu 3d": {"electrons_per_atom": 9.7, "centre_eV": -2.27, "lower_mark_eV": -3.9, "upper_mark_eV": -1.0}, "As 4s": {"electrons_per_atom": 1.9, "centre_eV": -10.9, "lower_mark_eV": -15.2, "upper_mark_eV": -3.5}, "As 4p": {"electrons_per_atom": 2.8, "centre_eV": null, "lower_mark_eV": null, "upper_mark_eV": -1.5}, "Se 4p": {"electrons_per_atom": 4.5, "centre_eV": -3.76, "lower_mark_eV": -6.7, "upper_mark_eV": -0.9}}, "shares_within_0.3_eV_of_the_valence_band_top_percent": {"Se 4p": 54, "Cu 3d": 34, "As 4p": 5, "As 4s": 3, "the rest": 4}, "shares_within_0.3_eV_of_the_conduction_band_bottom_percent": {"As 4p": 54, "Se 4p": 29, "Cu 3d": 3, "As 4s": 2, "the rest": 13}, "shares_of_the_highest_filled_state_percent": {"Se 4p": 59, "Cu 3d": 37, "As 4p": 2, "the rest": 2}, "shares_of_the_lowest_empty_state_percent": {"As 4p": 64, "Se 4p": 19, "As 4s": 1, "Cu 3d": 1, "the rest": 15}}, "ground_state": {"method": "r²SCAN+rVV10", "program": "our DFT code", "energy_above_hull_meV_per_atom": 23, "magnetic_order": "none"}, "notes_on_the_results": {"notes": ["Part of As 4p lies far down, among the s bands, which pull its lower mark down to −10.6 eV, and can pull its centre too, which comes out at −4.47 eV, so neither is given as a value."]}, "run_times": {"this_property": ["Our DFT code, r²SCAN+rVV10 single point with density of states (16 atoms, 120 k-points, 540-point k-mesh for the density of states): 38 s on 16 vCPUs (AMD EPYC)."]}}